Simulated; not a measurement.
{"formula": "Zr5Si3", "space_group": "P6_3/mcm", "property": "sound speeds, the Debye temperature, and rough estimates of the thermal conductivity", "method": {"name": "Christoffel's equation for sound, starting from the crystal as relaxed in optB86b-vdW", "program": "VASP 6.6.1", "run_in": "optB86b-vdW", "by_quantity": ["Debye temperature, longitudinal speed of sound, transverse speed of sound: optB86b-vdW, from the elastic constants"], "in_general": "The elastic constants, from strained cells in the ground state's own method, give the speeds and the Debye temperature. Cahill's model gives the conductivity of a glass, and Slack's formula a rough one for the crystal, with no scattering calculated and the anharmonicity guessed from Poisson's ratio. In our test on 51 measured crystals, with r²SCAN's elastic constants, Slack's was typically off by a factor of 2.6, either way. The ground state's own program gives the stresses. Our own scripts fit the elastic constants to them, and apply the published formulas."}, "values": {"longitudinal_sound_speed_of_a_polycrystal_in_km/s": 6.47, "shear_sound_speed_of_a_polycrystal_in_km/s": 3.79, "Debye_mean_of_the_sound_speeds_in_km/s": 4.2, "highest_sound_speed_in_any_direction_in_km/s": 6.7, "lowest_sound_speed_in_any_direction_in_km/s": 3.63, "acoustic_impedance_of_a_polycrystal_in_MRayl": 38.0, "Debye_temperature_from_the_elastic_constants_in_K": 468, "least_lattice_thermal_conductivity_at_300_K_by_Cahill's_model_in_W/(m_K)": 0.95, "lattice_thermal_conductivity_at_300_K_by_Slack's_formula_in_W/(m_K)": null}, "structure": {"cell": {"a": 7.974, "c": 5.544}, "sites": [["Zr", "4d", "1/3", "2/3", 0], ["Zr", "6g", 0.2529, 0, 0.25], ["Si", "6g", 0.6105, 0, 0.25]], "relaxed_in": "optB86b-vdW", "starting_structure": "a measured one from the Crystallography Open Database"}, "notes_on_the_results": {"notes": ["Sound, from the elastic constants by VASP's optB86b-vdW: in a polycrystal 6.47 km/s lengthwise and 3.79 in shear, from a bulk modulus of 133 GPa, a shear modulus of 84.5 GPa and a density of 5.88 g/cm³. Its acoustic impedance is 38.0 MRayl.", "The three waves' speeds in km/s are 6.70, 3.78 and 3.63 along a; 6.48, 3.63 and 3.63 along c. Over all directions they range from 3.63 to 6.70.", "Debye temperature: 468 K, from a mean speed of 4.20 km/s, which is over the single crystal's directions and weights the slowest waves most.", "Cahill's model gives 0.95 W/(m K) at 300 K for the conductivity that its lattice would have as a glass, which is roughly the least that it could have.", "In optB86b-vdW it is a metal, whose electrons carry and scatter heat, so Slack's estimate is left out."]}, "run_times": {"this_calculation": ["The learned potential PET-OMat, finite-difference Hessian to precondition DFT's relaxation, 4 runs (16 atoms): 9 to 11 s each on 4 vCPUs (Intel Xeon), summing to 42 s.", "VASP, optB86b-vdW relaxation in a fixed cell for the elastic constants, 4 runs (16 atoms, 704 k-points): from 9.4 min (3 steps) to 24 min (4 steps) on 32 vCPUs, summing to 80 min.", "Together these used 43 vCPU-hours."]}}